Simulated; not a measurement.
{"property": "adsorption energy", "adsorbate": "PH3", "adsorbate_name": "phosphine", "adsorbate_formula": "H3P", "surface": "θ-TaN(0001), with a full layer of NH in the places of the next N", "series": ["Adsorption of the hydrides of Si, P, S and Cl on θ-TaN(0001), with a full layer of NH in the places of the next N, changing the element", "Adsorption of the hydrides of group 15 on θ-TaN(0001), with a full layer of NH in the places of the next N, changing the element", "Adsorption of PH3 on NHx-ended nitrides, changing the nitride"], "definition": "The energy of the slab with one adsorbate, less those of the relaxed clean slab and the free adsorbate, so that a negative one means binding. It has no zero-point, thermal or spin–orbit term.", "method": "Plane-wave PAW DFT, with a dipole correction and Gaussian smearing of 0.2 eV, extrapolated to none. r²SCAN+rVV10 relaxed the slabs at a cutoff of 570 eV with a shifted 2×2 mesh, and their energies are single points with a shifted 3×3 mesh. rev-vdW-DF2 and vdW-DF2 each relaxed the lowest structure and its references again, with no search of its own (so a looser form may be lower in it) and with the slab scaled to its own lattice, at 510 eV (570 for vdW-DF2). The free adsorbate is in a box, at Γ with 0.01 eV of smearing. The DFT code's cutoffs are the middle of a smooth edge, and its single points have its search for lower electronic states. The slab's runs have no spin.", "slab": "The slab was cut from the bulk crystal, with 7 atomic layers, and Ta outermost on both sides. The lowest 3 are held at the bulk's places. Its cell has 48 Ta, 48 N and 12 H, and one adsorbate on one side, which is 1.12 per nm².", "search": "The learned potential PET-MAD with D3 and another learned potential proposed poses from 208 starts and 48 further moves. DFT took a few steps in 10 trials, and went on to relax 4. The search was for the whole molecule, and didn't look for its reactions, whose products may lie much lower. Starts were put in contact, so a barrier may lie between the gas and a structure here.", "known_errors": "This sort of face wasn't checked against measurements. On others r²SCAN+rVV10 mostly bound small adsorbates too strongly, with mean errors of 23% for atoms, radicals and CO on bare metals, 31% for other molecules there and 41% on bare conducting compounds. Against the RPA on its own structures, on Cu, Ru, Mo and TiN, r²SCAN+rVV10 bound molecules more strongly by 0.42 eV on average (44%, in 38 cases), and atoms and radicals by 0.45 eV (12%, in 17). rev-vdW-DF2 did so by 21% and 13%. In 70 random cases, two searches that were at least as thorough as this one differed by over 0.05 eV in five (by up to 1.2 eV, or about 50%), and in a sixth only one of them found a minimum with the molecule whole. So a lower structure is missed in a few per cent or more. In 25 cases, 1.3 to 2 times the area moved the energy by 0.02 eV on average (1%), and 0.19 at most. On ten metallic faces two more held layers moved CO's and O's energies by 0.06 eV on average (2%), and by 0.13 at most.", "notes": ["θ-TaN has the structure of WC, and isn't the usual hexagonal phase, ε. Barrier films are mostly cubic or amorphous. The full, ordered layer is an idealised ending."], "adsorption_energy_eV": {"r²SCAN+rVV10": -0.22, "rev-vdW-DF2": -0.2, "vdW-DF2": -0.22}, "agreement": "The 3 functionals agree on the sign. They span 0.02 eV, or 9% of r²SCAN+rVV10's value.", "in_r²SCAN+rVV10": {"geometry": {"about": "A bond here is a distance within 0.4 Å of the sum of two covalent radii, or 0.3 Å with H.", "binding": "No atom of it is within bonding distance of the surface, and it has no ordinary hydrogen bond.", "pair_that_comes_nearest_to_a_bond_ang": {"adsorbate P to surface H": 2.83}, "height_of_its_lowest_P_over_the_outermost_N_ang": 3.29, "its_most_changed_bonds_free_and_adsorbed_ang": {"P–H": [[1.419, 1.421], [1.419, 1.42], [1.419, 1.42]]}, "largest_move_in_the_slab_but_for_H_ang": {"N": 0.01}, "shortest_distance_to_its_periodic_images_ang": 8.42}, "parts_of_the_energy_eV": {"straining_the_slab": 0.01, "straining_the_adsorbate": 0.0, "joining_the_two_in_those_shapes": -0.23}, "rVV10's_term_within_the_whole_eV": -0.15, "bader_charges_e": {"net_on_the_adsorbate's_atoms": 0.0}, "dipole_of_the_free_adsorbate_debye": 0.64, "work_function_clean_and_covered_eV": [2.97, 2.97], "vibrations": {"about": "Harmonic and unscaled. The slab is fixed. Modes against the surface are rough, and those under 100 cm⁻¹ aren't listed.", "free_per_cm": [2404, 2403, 2392, 1132, 1132, 1000], "adsorbed_per_cm": [2391, 2388, 2377, 1124, 1122, 994, 175, 141, 111], "change_of_zero_point_energy_on_adsorption_eV": 0.03}, "structure": {"about": "In Å, from the slab's nearest atom, with z along the outward normal.", "cell_ang": [[10.15, 0.0, 0.0], [-5.075, 8.79, 0.0], [0.0, 0.0, 28.0]], "adsorbate": ["P -1.85 0.01 2.28", "H -1.00 1.04 1.80", "H -1.26 0.01 3.58", "H -0.99 -1.02 1.81"], "nearest_atoms_of_the_slab": ["H 0.00 0.00 0.00", "H -2.64 1.48 0.00", "H -2.63 -1.48 0.00", "H -0.05 2.94 0.01", "H -0.05 -2.94 0.01", "N -0.05 -0.01 -1.01", "N -2.60 1.46 -1.01", "N -2.60 -1.47 -1.01", "N -0.05 2.93 -1.01", "N -0.05 -2.94 -1.01"]}}, "as_the_other_functionals_relaxed_it": {"rev-vdW-DF2": {"lattice_longer_by_percent": 0.3, "distance_from_its_P_to_H_ang": 2.86}, "vdW-DF2": {"lattice_longer_by_percent": 2.7, "distance_from_its_P_to_H_ang": 2.91}}, "orbital_levels_from_the_vacuum_eV": {"about": "An empty level within 1.2 eV of the vacuum is left out.", "r²SCAN+rVV10": {"free_adsorbate": {"highest_filled": -6.95}}}, "runs_below": "They are those on the slab with its adsorbate, and any that ran out of memory. The references' had like inputs, and are left out with their warnings. The first steps were stopped after six on purpose, which the DFT code can call a failure.", "run_times": ["relaxations with a learned potential, and not DFT (112 atoms): 22 s on one shared H100.", "search for poses with the learned potential PET-MAD-S 1.6.0 and D3 (112 atoms): 820 s on 16 vCPUs (Intel Xeon).", "r²SCAN+rVV10 first steps from several poses in the DFT code, 3 runs (112 atoms): 675 to 1,494 s each on 8 vCPUs (AMD EPYC).", "r²SCAN+rVV10 relaxation, 2 runs (112 atoms): 141 to 147 s each on 8 vCPUs (AMD EPYC).", "r²SCAN+rVV10 forces at displaced structures, for vibrations, in the DFT code (112 atoms): 2,638 s on 8 vCPUs (AMD EPYC).", "run in the DFT code that needed more memory, 2 runs: 949 to 1,082 s each on 8 vCPUs (AMD EPYC).", "r²SCAN+rVV10 single point (112 atoms): 482 s on 16 vCPUs (Intel Xeon).", "r²SCAN+rVV10 single point, 3 runs (112 atoms): 690 to 775 s each on 8 vCPUs (AMD EPYC).", "rev-vdW-DF2 relaxation (112 atoms): 239 s on 8 vCPUs (AMD EPYC).", "rev-vdW-DF2 single point (112 atoms): 250 s on 8 vCPUs (AMD EPYC).", "vdW-DF2 relaxation (112 atoms): 366 s on 8 vCPUs (AMD EPYC).", "vdW-DF2 single point (112 atoms): 229 s on 8 vCPUs (AMD EPYC)."]}